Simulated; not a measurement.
{"formula": "Ta4C3N", "space_group": "Pm-3m", "property": "dilute substitutional solute", "of": {"solute": "O", "on_the_site_of": "N"}, "method": {"name": "r²SCAN supercell, relaxed in a fixed cell and corrected for its strain", "program": "dft", "known_error": "In pure non-magnetic metals, plain r²SCAN missed 22 measured heats of solution by 0.13 eV on average and up to 0.5, 32 changes of volume by 0.6 Å³ and up to 3.8, with transition metals' the worst, and 18 bindings with a vacancy by 0.07 eV and up to 0.2, and all three heats at saturation were 0.3 to 0.7 eV too high; no compound was checked."}, "notes": ["One atom of O took the place of one of N in a supercell of 72 atoms that repeats every 9.9 Å, and the atoms were relaxed in the fixed cell.", "No site between the atoms was calculated. Each relaxation kept its starting symmetry, so a lower form with less would have been missed. Zero-point motion and the entropy of vibrations are left out.", "Only the kinds of vacancy beside the solute were calculated, and the host's commonest may be another.", "An element's sites are numbered in the order in which the structure lists them.", "The values leave out spin–orbit coupling."], "structure": {"cell": {"a": 4.445}, "sites": [["Ta", "1a", 0, 0, 0], ["Ta", "3c", 0, 0.5, 0.5], ["C", "3d", 0.5, 0, 0], ["N", "1b", 0.5, 0.5, 0.5]], "relaxed_in": "r²SCAN", "starting_structure": "an ordered model of a disordered alloy, made by putting other elements into a structure from the Materials Project or the Crystallography Open Database and relaxing it with the learned potential PET-OMat"}, "values": {"replaces": "N", "heat_of_solution_from_its_element_eV": -2.81, "chemical_potential_of_the_replaced_atom_for_that_heat_from_its_element_eV": -1.7, "heat_of_solution_at_saturation_eV": 1.11, "change_of_volume_Å3_per_solute_atom": 1.9, "strongest_binding_with_a_neighbouring_vacancy_that_is_not_rare_at_that_chemical_potential_eV": -0.03, "that_vacancy_is_of": "N"}, "ground_state": {"method": "r²SCAN", "program": "dft", "energy_above_hull_meV_per_atom": 81, "magnetic_order": "none"}, "notes_on_the_results": {"notes": ["Its heat of solution on N is −2.81 eV, counted from O₂ molecules, so dissolving it gives off heat. That is for the growth of the host that favours the solute most, with a chemical potential, counted from the element at 0 K, of −1.70 eV for N, in equilibrium with solid TaN from the Materials Project and solid Ta₆C₅ (structure by analogy). At saturation the heat on N is 1.11 eV, with chemical potentials, counted from the elements at 0 K, of −3.92 eV for O and −1.70 eV for N, in equilibrium with solid Ta₆C₅ (structure by analogy) and solid Ta₂O₅ (structure by analogy). That heat depends on how stable solid Ta₆C₅ and solid Ta₂O₅ really are, for which only a predicted structure was used. The higher that is, the less dissolves there. The other elements' sites weren't calculated, and may be cheaper. The host lies 81 meV per atom above its competing phases, which set the chemical potentials. Its own atoms' are on average that much higher, and one element's may be several times that, which would shift the heats.", "Relaxing moves the nearest atoms: 6 Ta by 0.14 Å outwards on average. By the cell's stress and the host's bulk modulus, each atom of O would swell the crystal by 1.9 Å³, or 18% of a mean atom's volume. No moment was put on the solute.", "Its binding energy with a vacancy of N at 4.45 Å is −0.03 eV, which is too little to tell from none. There the O, which is on N, moves 0.01 Å towards the empty site. With other neighbours it is 0.33 eV for Ta2 at 2.22 Å. Each is counted from the solute and the vacancy in cells of their own, with every cell corrected for its strain. A lone vacancy takes −0.10 eV on N and 0.50 eV on Ta2, in the growth for which the heat of solution is given. A kind that takes over 0.3 eV more than the cheapest is rare, and its binding doesn't count."]}, "run_times": {"this_property": ["Choice of a supercell: 2 s on 16 vCPUs (AMD EPYC).", "r²SCAN single point, 3 runs (8 atoms, 1,458 k-points): 8 to 10 s each on 4 vCPUs (AMD EPYC), summing to 27 s.", "r²SCAN single point, 10 runs: from 26 s (71 atoms, 3×3×3 k-mesh, spin-polarised) to 5.4 min (71 atoms, 162 k-points) on 16 vCPUs (AMD EPYC), summing to 22 min.", "r²SCAN relaxation in a fixed cell, 10 runs (3×3×3 k-mesh): from 29 s (72 atoms, 6 steps) to 2.3 min (71 atoms, 8 steps) on 16 vCPUs, summing to 13 min.", "Together these used 9.2 vCPU-hours.", "Its runs, timed or not, include those on the perfect crystal, but not any shared ones behind its elements' energies and its competing phases."]}}